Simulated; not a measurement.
{"formula": "Co8Zn", "space_group": "I4/mmm", "property": "electric field gradients and quadrupole couplings", "method": {"name": "r²SCAN", "program": "dft", "known_error": "In our tests on 74 crystals, none a known magnet or with a U, 83 quadrupole couplings lay typically 10% from the measured ones, but small ones can be far off, and in four salts with nearly degenerate d orbitals Fe's Mössbauer splittings were mostly 1.6 to 3 times too large."}, "notes": ["The gradients are for atoms at rest. Vzz is the tensor's principal value of largest size. A coupling is the size of eQVzz/h, for the isotope's tabulated quadrupole moment Q (Stone, IAEA, INDC(NDS)-0833, 2021). A site's number counts its element's sites in the structure's order.", "The gradients are those of the magnetic state, whose order, uneven filling of the orbitals or slight distortion can give a site a gradient or an asymmetry that the structure's symmetry forbids. Where it makes a site's atoms differ, the largest is given. An NQR line leaves out the hyperfine field of that order, which would split it.", "The remaining notes are on the crystal's structure and ground state.", "r²SCAN puts the magnetic metals Cr, Fe and Co too low in energy beside many of their compounds, so one that has been made can seem unstable, most of all where that element is among its competing phases.", "r²SCAN can give a metal moments that are too large, or that the real one lacks, and can choose the wrong order."], "caution": "Some of these results are doubtful; see the notes after them.", "structure": {"cell": {"a": 7.481, "c": 3.556}, "sites": [["Co", "8h", 0.3284, 0.3284, 0], ["Co", "8i", 0.3381, 0, 0], ["Zn", "2a", 0, 0, 0]], "relaxed_in": "r²SCAN", "starting_structure": "a calculated one from the Alexandria database"}, "values": {"sites": {"Co1": {"Vzz_1e21_V_per_m2": 1.1, "asymmetry": 0.47, "Vzz_axis": "at right angles to c", "isotope": "59Co", "quadrupole_coupling_size_MHz": 11.1, "highest_NQR_line_MHz": 2.33}, "Co2": {"Vzz_1e21_V_per_m2": -1.56, "asymmetry": 0.79, "Vzz_axis": "at right angles to c (towards a neighbouring Co)", "isotope": "59Co", "quadrupole_coupling_size_MHz": 15.8, "highest_NQR_line_MHz": 3.17}, "Zn": {"Vzz_1e21_V_per_m2": -0.41, "asymmetry": 0.0, "isotope": "67Zn", "quadrupole_coupling_size_MHz": 1.21, "highest_NQR_line_MHz": 0.363}}}, "ground_state": {"method": "r²SCAN", "program": "dft", "energy_above_hull_meV_per_atom": 32, "magnetic_order": "ferromagnetic"}, "notes_on_the_results": {"notes": ["By Löwdin's projections, Co1's d orbitals hold 7.80 electrons, and dxy + dx²−y² − (dxz + dyz)/2 − dz² is +0.02, with z along the axis of Vzz; Co2's d orbitals hold 7.79 electrons, and dxy + dx²−y² − (dxz + dyz)/2 − dz² is −0.03, with z along the axis of Vzz. These counts move charge from anions to cations, so they compare only between sites with like neighbours, and to about 0.03 electron. A positive imbalance makes Vzz more positive, but uneven p orbitals, which aren't counted, often outweigh it.", "At Zn, a coarser mesh of k-points may change the gradient by up to a quarter, or by 0.04 × 10²¹ V/m² where it is small."]}, "run_times": {"this_property": ["r²SCAN single point with electric field gradients, 2 runs (9 atoms, spin-polarised): 45 s (2,187 k-points) and 91 s (3,993 k-points) on 16 vCPUs (AMD EPYC).", "r²SCAN single point (9 atoms, 1,029 k-points, spin-polarised): 2.0 min on 4 vCPUs (AMD EPYC).", "Together these used 44 vCPU-minutes."]}}